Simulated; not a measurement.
{"material": "amorphous Fe₆₈B₃₂", "nominal_atomic_percent": {"B": 32.0, "Fe": 68.0}, "how_its_cells_were_made": "The learned potential PET-OMat-S 1.0 cooled 4 melts of about 100 atoms (starting temperature 2300 to 2600 K) at 63 to 70 K/ps, with its pressure corrected to DFT's, to 45% of their starting temperature, and then to 300 K in a few ps. VASP, in r²SCAN at one k-point, with collinear spin from a ferromagnetic start, then relaxed each glass's atoms and volume at 0 K. So fast a quench leaves more disorder than a real glass has, and the composition may really crystallise or unmix.", "cell": "Number 2 of 4. One cell's values scatter about the glass's.", "atoms_in_the_cell": {"B": 32, "Fe": 68}, "structure": {"method": "A learned potential's quench, relaxed in r²SCAN by VASP.", "cubic_cell_side_angstrom": 9.905, "positions_angstrom": {"B": [[5.92, 4.71, 6.54], [4.19, 1.79, 7.87], [7.36, 1.94, 6.43], [0.04, 9.74, 8.51], [3.35, 7.77, 7.1], [6.35, 7.94, 7.32], [8.68, 9.04, 4.26], [9.08, 7.03, 6.64], [5.63, 0.87, 2.95], [2.83, 3.66, 4.26], [8.18, 6.11, 5.25], [3.11, 9.19, 0.97], [1.51, 7.48, 3.38], [5.78, 4.04, 4.78], [8.17, 6.63, 9.84], [0.86, 6.88, 6.46], [9.48, 0.77, 1.62], [7.55, 5.13, 9.26], [5.17, 4.26, 1.23], [2.7, 1.88, 3.67], [4.8, 8.51, 7.83], [5.84, 7.07, 2.74], [1.13, 5.55, 0.39], [1.2, 3.67, 0.92], [0.04, 2.83, 7.58], [0.71, 9.02, 4.25], [8.06, 0.38, 5.62], [3.61, 6.6, 5.65], [5.33, 2.63, 1.93], [8.61, 2.97, 3.94], [1.39, 7.18, 9.62], [4.17, 5.84, 8.95]], "Fe": [[3.09, 4.78, 0.3], [1.3, 1.64, 2.0], [7.6, 8.14, 5.78], [8.04, 3.61, 7.87], [1.12, 4.07, 8.67], [3.48, 2.04, 5.89], [2.2, 8.15, 5.4], [2.36, 7.3, 1.49], [7.63, 0.16, 2.56], [4.9, 6.32, 7.23], [3.81, 7.43, 3.57], [1.43, 1.26, 7.65], [8.35, 0.2, 0.11], [6.08, 6.18, 4.81], [4.47, 5.07, 3.24], [7.67, 4.05, 5.42], [0.84, 3.25, 3.85], [6.16, 0.94, 0.92], [9.76, 4.95, 6.35], [6.98, 5.6, 1.46], [6.83, 3.72, 2.95], [1.62, 0.8, 5.14], [1.88, 5.66, 4.84], [3.32, 9.84, 6.98], [4.7, 6.35, 1.14], [5.59, 2.78, 6.47], [6.93, 1.73, 4.42], [9.35, 2.24, 5.78], [6.44, 1.77, 8.49], [6.2, 8.85, 3.92], [6.04, 0.19, 6.58], [8.6, 1.04, 7.72], [3.57, 3.83, 7.87], [4.61, 2.65, 9.87], [1.2, 9.55, 0.34], [1.47, 5.29, 2.49], [7.4, 5.99, 7.24], [3.04, 3.35, 2.14], [4.68, 2.58, 3.89], [9.53, 0.95, 3.81], [7.09, 3.21, 0.47], [2.29, 9.46, 2.93], [5.7, 4.48, 8.81], [3.98, 4.61, 5.62], [9.59, 6.77, 1.44], [3.81, 1.12, 1.84], [1.39, 8.31, 7.92], [8.41, 8.2, 8.39], [9.83, 2.09, 9.65], [4.09, 0.28, 9.29], [7.22, 8.11, 1.17], [4.12, 0.19, 4.37], [8.93, 5.05, 3.44], [4.86, 8.21, 5.72], [2.37, 5.93, 7.51], [6.32, 9.29, 9.0], [9.83, 7.18, 4.65], [2.37, 2.2, 9.75], [3.41, 7.77, 9.26], [9.18, 4.6, 0.51], [9.81, 8.83, 2.39], [9.82, 9.29, 6.26], [6.15, 6.92, 9.18], [1.64, 3.47, 6.22], [4.91, 8.87, 1.85], [9.83, 6.22, 8.54], [8.98, 2.75, 1.98], [7.87, 7.24, 3.33]]}}, "density": {"method": "The volume that VASP's r²SCAN gave after the learned potential's quench.", "known_error": "Against 31 measured amorphous metals it was 3% high on average, and its root-mean-square error in a change was 9%.", "g_per_cm3": 7.08}}